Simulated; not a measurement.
{"formula": "K3Al2(AsO4)3", "space_group": "Pna2_1", "property": "effective masses", "method": {"name": "r²SCAN without spin–orbit coupling or phonons, as the bare bands' conductivity masses, averaged over each edge's carriers at 300 K", "program": "The DFT code and BoltzTraP2 26.3.1", "known_error": "We have no test on bands as narrow as its holes', whose masses depend strongly on the functional, and whose real carriers often hop as small polarons, while in our tests the electrons' masses of 12 semiconductors were 8% off HSE06's."}, "notes": ["A carrier's mass is the harmonic mean over directions.", "The distance to the next band is the least at one k-point, among the states within 0.1 eV of the edge.", "A density-of-states mass gives the effective density of states at 300 K, and can lie under the conductivity mass where a band isn't parabolic.", "Values are capped at 50 mₑ. A heavier mass is only rough, and the interpolation's noise can make it far too light.", "The remaining notes are on the crystal's structure and ground state.", "The gap in r²SCAN is typically 20 to 30% too narrow, by our tests."], "values": {"electron_mass_mₑ": 0.55, "electron_masses_by_direction_mₑ": {"along a": 0.54, "along c": 0.55, "along b": 0.55}, "electron_density_of_states_mass_mₑ": 0.54, "effective_density_of_conduction_states_at_300_K_per_cm3": 1e+19, "conduction_bottom_at": "Γ", "distance_to_the_next_conduction_band_eV": 0.29, "hole_mass_mₑ": "over 50", "hole_masses_by_direction_mₑ": {"along c": 25, "along a": "over 50", "along b": "over 50"}, "hole_density_of_states_mass_mₑ": 18, "effective_density_of_valence_states_at_300_K_per_cm3": 1.9e+21, "valence_top_at": "Γ", "distance_to_the_next_valence_band_eV": 0.0}, "structure": {"cell": {"a": 8.84, "b": 17.465, "c": 8.692}, "sites": [["K", "4a", 0.0091, 0.097, 0], ["K", "4a", 0.0497, 0.8548, 0.0317], ["K", "4a", 0.1788, 0.4895, 0.7235], ["Al", "4a", 0.1319, 0.3324, 0.1855], ["Al", "4a", 0.1523, 0.6605, 0.1947], ["As", "4a", 0.1559, 0.2845, 0.8404], ["As", "4a", 0.2069, 0.6864, 0.8292], ["As", "4a", 0.2356, 0.9974, 0.7555], ["O", "4a", 0.0187, 0.29, 0.7045], ["O", "4a", 0.0247, 0.6584, 0.8072], ["O", "4a", 0.0686, 0.2906, 0.0139], ["O", "4a", 0.0742, 0.0314, 0.6867], ["O", "4a", 0.1203, 0.5628, 0.2205], ["O", "4a", 0.171, 0.1269, 0.2528], ["O", "4a", 0.2115, 0.8488, 0.3091], ["O", "4a", 0.2089, 0.4216, 0.1423], ["O", "4a", 0.2176, 0.1923, 0.8339], ["O", "4a", 0.2201, 0.779, 0.7701], ["O", "4a", 0.2346, 0.6913, 0.0221], ["O", "4a", 0.233, 0.9735, 0.9398]], "relaxed_in": "r²SCAN", "starting_structure": "a measured one from the Crystallography Open Database"}, "ground_state": {"method": "r²SCAN", "program": "dft", "energy_above_hull_meV_per_atom": 9, "magnetic_order": "none"}, "notes_on_the_results": {"notes": ["Holes, whose edge lies at Γ: 25.0 mₑ along c, 260 along a and 6800 along b, with a harmonic mean of 68. Their density-of-states mass, with all bands and valleys, is 17.8 mₑ. Two bands meet at the edge, to within 5 meV."]}, "run_times": {"this_property": ["r²SCAN single point with band energies, 6 runs (80 atoms, 8 k-points): from 35 s (bands at 16 k-points) to 19 min (bands at 320 k-points) on 16 vCPUs, summing to 49 min.", "BoltzTraP2, band interpolation and Boltzmann transport (80 atoms, 10 bands, 225 irreducible k-points): 4 s on 4 vCPUs (AMD EPYC).", "Together these used 13 vCPU-hours."]}}